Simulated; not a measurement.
{"formula": "Sr2CuPdO5", "space_group": "Cmc2_1", "property": "magnetic ordering temperature, exchange couplings and magnons", "method": {"name": "r²SCAN linear response, with a classical Monte Carlo", "program": "The DFT code and UppASD 6.0.2"}, "notes": ["The spins are turned slightly, with all the electrons free to relax, and the energy is mapped on E = −Σ J e·e over pairs of unit vectors, so a positive J favours parallel spins.", "The response leaves out the U with which the crystal was relaxed.", "The Curie–Weiss temperature is much rougher than an ordering temperature, and can have the wrong sign where couplings compete.", "A coupling's neighbours are the number of such pairs that an atom of its first site has, on average.", "With the same couplings, quantum spins S would have mean-field and Curie–Weiss temperatures (S + 1)/S times as large as these classical ones.", "An element's sites are numbered as they come in the structure.", "The remaining notes are on the crystal's structure and ground state.", "In our tests on ten oxides and oxychlorides of divalent Cu, the gap in r²SCAN with a U missed measured ones by 0.4 eV on average, and was from 1.0 too narrow to 0.4 too wide.", "r²SCAN+U can choose the wrong magnetic order, or give one to a crystal that really has none.", "Where Cu is beyond divalent, the gap and the moments can be false: r²SCAN with a U gave both to LaCuO₃, whose films are paramagnetic metals (Wang et al., arXiv:2504.07369, 2025)."], "caution": "Some of these results are doubtful; see the notes after them.", "values": {"neel_temperature_K": 38, "mean_field_temperature_K": 122, "curie_weiss_temperature_K": -99, "model_keeps_the_order": true, "magnon_bandwidth_meV": 77, "fastest_magnon_speed_km_per_s": 36, "mean_spins_with_what_they_induce_μB": {"Cu": 0.85}, "chief_couplings": [{"pair": "Cu–Cu", "distance_Å": 3.34, "neighbours": 2, "spins": "opposed", "J_meV": -13.3}, {"pair": "Cu–Cu", "distance_Å": 4.94, "neighbours": 2, "spins": "opposed", "J_meV": -1.1}, {"pair": "Cu–Cu", "distance_Å": 5.97, "neighbours": 4, "spins": "parallel", "J_meV": 0.48}, {"pair": "Cu–Cu", "distance_Å": 6.69, "neighbours": 2, "spins": "parallel", "J_meV": 0.5}, {"pair": "Cu–Cu", "distance_Å": 7.54, "neighbours": 4, "spins": "half opposed", "J_meV": -0.06}]}, "structure": {"cell": {"a": 3.343, "b": 14.705, "c": 9.575}, "sites": [["Sr", "4a", 0, 0.119, 0], ["Sr", "4a", 0, 0.1211, 0.3981], ["Cu", "4a", 0, 0.4581, 0.2275], ["Pd", "4a", 0, 0.2157, 0.6922], ["O", "4a", 0, 0.0744, 0.6716], ["O", "4a", 0, 0.2858, 0.062], ["O", "4a", 0, 0.289, 0.3232], ["O", "4a", 0, 0.3518, 0.6971], ["O", "4a", 0, 0.4949, 0.4154]], "relaxed_in": "r²SCAN+U (U = 3 eV on Cu)", "starting_structure": "a calculated one from the Alexandria database"}, "ground_state": {"method": "r²SCAN+U", "program": "dft", "energy_above_hull_meV_per_atom": 74, "magnetic_order": "antiferromagnetic"}, "notes_on_the_results": {"notes": ["In this calculation it has a gap of only 0.06 eV. That is judged on a k-mesh, between whose points so narrow a gap may close. The moment on O5 (0.17 μB) counts as induced, and not as a spin. Induced moments are by Hirshfeld's partitioning.", "All of one atom's couplings add up to: Cu +31.6 meV. In such a sum each counts as positive where it favours this order. The model fades them out between 7 and 14 Å, and each sum is of the faded ones, though the chief couplings are given whole. In the model, parallel spins lie 29 meV per spin above this order, with the structure held.", "This order isn't quite stable in the model, but cooling it in UppASD finds nothing that is lower by a thousandth of its energy.", "In one direction its order has next to no stiffness, since its layers or chains are hardly coupled or since couplings cancel, and a lone layer or chain of such spins never quite orders. So the Monte Carlo's figure is only an estimate: the temperature at which the order spreads across the finite sample that was simulated, or across one of its layers. Whether and where the real crystal orders would depend on its anisotropy and on quantum fluctuations, which are left out.", "The magnons are from linear spin-wave theory without anisotropy. The long waves' speed in the slowest direction couldn't be settled. The highest magnons lie above this calculation's gap of about 0.06 eV, though the theory assumes that they lie far below the electrons' own excitations. So their bandwidth may be far too high.", "The response is on a k-mesh of 224 points, with a smearing of 0.1 eV. The DFT code warned that this smearing is too wide for a gap on that mesh, so the couplings may be far from those at 0 K.", "On Cu, r²SCAN's magnons are probably too high, as Sr₂CuO₂Cl₂'s are by nearly half."]}, "run_times": {"this_property": ["r²SCAN single point (36 atoms, 36 k-points, spin-polarised, light settings): 43 s on 16 vCPUs (AMD EPYC).", "r²SCAN single point with exchange couplings (36 atoms, 224 k-points, spin-polarised): 6.9 min on 60 vCPUs (Intel Xeon).", "UppASD, classical Heisenberg Monte Carlo temperature scan with the model's ground state and spin waves (4 spins and 184 couplings per cell, supercells of some thousands of spins): 2.4 min on 2 vCPUs (AMD EPYC).", "Together these used 7.2 vCPU-hours."]}}